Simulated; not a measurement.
{"formula": "CsGeBr3", "space_group": "R3m", "property": "Raman spectrum", "method": {"name": "harmonic modes at Γ, from force constants by displacements in r²SCAN+rVV10, and Born charges and Raman tensors by perturbation theory in r²SCAN, with Placzek's formula for a powder's areas at 532 nm and 300 K, off resonance", "program": "The DFT code, with our own scripts for the modes, their symmetries and their areas", "known_error": "In our tests on 40 insulators, half of 110 measured Raman lines were met within 1.4%, and nine in ten within 7%; the line of largest area was the one that is measured strongest in 8 of 10 crystals (whose spectra we took from memory), and no efficiency was set against a measured one."}, "notes": ["Strongest means of largest area. Widths aren't calculated, and a narrow line may stand taller.", "Only a few kinds of bond are examined in naming a mode's motion, so it may also stretch others.", "Stability away from Γ wasn't calculated.", "The remaining notes are on the crystal's structure and ground state.", "The gap of a halide in r²SCAN+rVV10 is typically 25 to 35% too narrow, by our tests."], "caution": "Some of these results are doubtful; see the notes after them.", "values": {"lines_allowed_by_symmetry": 7, "strongest_line_cm-1": 131, "strongest_line_percent_of_area": 73, "strongest_line_efficiency_1e-9_per_cm_per_sr": 36000, "total_efficiency_1e-9_per_cm_per_sr": 49000, "lines": [{"frequency_cm-1": 38, "symmetry": "A1", "area_percent_of_strongest": null, "kinetic_energy_and_motion": "Cs 70%, Br 22%"}, {"frequency_cm-1": 44, "symmetry": "E", "area_percent_of_strongest": null, "kinetic_energy_and_motion": "Cs 69%, Br 22%"}, {"frequency_cm-1": 56, "symmetry": "E", "area_percent_of_strongest": "<1", "kinetic_energy_and_motion": "Br 97%"}, {"frequency_cm-1": 77, "symmetry": "E", "area_percent_of_strongest": 2, "kinetic_energy_and_motion": "Br 84%"}, {"frequency_cm-1": 90, "symmetry": "A1", "area_percent_of_strongest": 4, "kinetic_energy_and_motion": "Br 80%, Ge 20%"}, {"frequency_cm-1": 131, "symmetry": "E", "area_percent_of_strongest": 100, "kinetic_energy_and_motion": "Ge 56%, Br 43%; stretches Ge–Br"}, {"frequency_cm-1": 160, "symmetry": "A1", "area_percent_of_strongest": 31, "kinetic_energy_and_motion": "Ge 56%, Br 44%; stretches Ge–Br"}], "optical_modes_by_where_symmetry_allows_them": {"Raman and infrared": "3A1 + 4E", "neither Raman nor infrared": "A2"}, "mean_electronic_permittivity": 5.07}, "structure": {"cell": {"a": 7.827, "c": 9.849}, "sites": [["Cs", "3a", 0, 0, 0], ["Ge", "3a", 0, 0, 0.4767], ["Br", "9b", 0.1606, 0.8394, 0.3423]], "relaxed_in": "r²SCAN+rVV10", "starting_structure": "a calculated one from the Materials Project"}, "ground_state": {"method": "r²SCAN+rVV10", "program": "dft", "energy_above_hull_meV_per_atom": 0, "magnetic_order": "none"}, "notes_on_the_results": {"notes": ["Its lines under 50 cm⁻¹ aren't counted among the strongest, in the shares or in the efficiencies. They lie close to the laser's own line, and their areas go nearly as the inverse square of an unsure frequency. As calculated, and in percent of the strongest line above 50 cm⁻¹, those areas are under 1 at 38 and 2 at 44 cm⁻¹.", "With a least direct gap of only 1.20 eV in r²SCAN+rVV10, the Raman strengths are rough, and in our test a gap of 1.2 eV gave ZnO the wrong strongest line. They grow fast as a gap narrows, so any error in the gap shows in them, and a laser of 2.33 eV that is near the real gap, or above it, gives other strengths, by resonance.", "Polar modes are given at their transverse frequencies, with only the Raman area that is scattered within about 15 cm⁻¹ of those. Their longitudinal and oblique waves scatter at other frequencies, up to 210 cm⁻¹, and are left out of the lines, the total and the shares."]}, "run_times": {"this_property": ["r²SCAN+rVV10 finite-difference Γ-point phonons with their ground state (5 atoms, 128 k-points): 23 s on 16 vCPUs (AMD EPYC).", "r²SCAN DFPT permittivity and Born charges with their ground state (5 atoms, 128 k-points, 686-point k-mesh for the density and further k-points of its own for the field's response): 62 s on 4 vCPUs (AMD EPYC).", "r²SCAN DFPT Raman tensors and χ⁽²⁾ with their ground state (5 atoms, 4×4×4 k-mesh, 11×11×11 k-mesh for the density and further k-points of its own for the field's response): 96 s on 16 vCPUs (AMD EPYC).", "Together these used 36 vCPU-minutes."]}}